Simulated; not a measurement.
{"formula": "K6AtCl5", "space_group": "C2/m", "property": "refractive index and optical absorption", "method": {"name": "r²SCAN+rVV10 by independent particles, moved to HSE06's gap, without excitons, local fields, phonons or spin–orbit coupling", "program": "dft", "known_error": "In our tests on 54 crystals with direct gaps over 1.2 eV, it missed the refractive index measured below the gap by 3% on average, while Abbe numbers were about a quarter too high, and absorption near the edge was often only half the measured."}, "notes": ["If p, d or f levels of At form a band edge, spin–orbit coupling mixes them, which can shrink the spread between polarisations.", "The onsets rest on HSE06's gap, which is too narrow in such halides, and leave out excitons, which lower a real edge and so take back part of that error. In our tests on five, that gap lay from 1.5 eV under the measured edge of absorption to 0.3 above it.", "The remaining notes are on the crystal's structure and ground state.", "Nearly all the compounds of At from which the hull is built are copies of like elements' compounds, so a missing competing phase is likelier than usual.", "Spin–orbit coupling, left out unless a result names it, is strong in At. In our r²SCAN tests it raised four astatides' formation energies by 0.2 eV per At atom, lowered KAtF₄'s by as much, and narrowed the astatides' gaps by up to 0.9 eV.", "The gap in r²SCAN+rVV10 is typically 20 to 30% too narrow, by our tests.", "With spin–orbit coupling a gap in r²SCAN+rVV10 is usually too narrow, so it needn't be nearer the real one than the gap without."], "caution": "Some of these results are doubtful; see the notes after them.", "values": {"refractive_index_at_long_wavelengths": 1.61, "electronic_permittivity": 2.58, "refractive_index_at_589_nm": 1.63, "birefringence_at_long_wavelengths": 0.002, "birefringence_at_589_nm": 0.002, "abbe_number": 38, "onset_of_direct_absorption_at_1_per_μm_eV": 5.24, "onset_above_band_gap_eV": 0.09, "onset_of_direct_absorption_at_10_per_μm_eV": 6.47, "direct_absorption_at_589_nm_per_μm": 0, "efficiency_of_an_ideal_solar_cell_0.5_μm_thick_by_direct_absorption_percent": 0.0}, "structure": {"cell": {"a": 7.865, "b": 13.596, "c": 7.845, "beta": 109.67}, "sites": [["K", "4i", 0.2683, 0, 0.7374], ["K", "8j", 0.2336, 0.321, 0.74], ["At", "2a", 0, 0, 0], ["Cl", "2d", 0, 0.5, 0.5], ["Cl", "4g", 0, 0.333, 0], ["Cl", "4h", 0, 0.1613, 0.5]], "relaxed_in": "r²SCAN+rVV10", "starting_structure": "a guess, made by putting other elements into another crystal's structure, with its cell estimated from like compounds, by learned potentials and a fit to DFT's volumes"}, "ground_state": {"method": "r²SCAN+rVV10", "program": "dft", "energy_above_hull_meV_per_atom": 26, "magnetic_order": "none"}, "notes_on_the_results": {"notes": ["Every transition is moved up by 0.56 eV, which makes the least direct gap 5.14 eV, as in HSE06. That is also its band gap.", "The transition across r²SCAN+rVV10's least direct gap, at Γ, is allowed: its Kane energy 2|p|²/m is 1.14 eV, as a mean over polarisations. Another strong transition lies only 0.09 eV higher, and isn't counted.", "Some polarisation reaches 1 per μm at 5.17 eV, and at 5.27 eV all of them do, a spread of 0.10 eV. The first polarisation lies nearly perpendicular to the ab plane and the last along b, 90° apart.", "Up to 12 eV, the mean ε₂, smoothed by 0.1 eV, has peaks of 3.3 at 7.6 eV, 3.3 at 8.7 eV, 3.6 at 9.5 eV and 2.8 at 11.4 eV.", "Spin–orbit coupling, which is left out, narrows the least direct gap by 0.70 eV, and may move the onsets by as much."]}, "run_times": {"this_property": ["HSE06 single point with band energies (12 atoms, 18 k-points, bands at 4 k-points): 27 s on 16 vCPUs (Intel Xeon).", "r²SCAN+rVV10 single point with independent-particle optics, 2 runs (12 atoms, 36 k-points): 60 s (1 k-point for the optics, 37 empty bands) and 13 min (69 empty bands, k·p interpolation between the k-points) on 4 vCPUs (Intel Xeon).", "Together these used 62 vCPU-minutes."]}}